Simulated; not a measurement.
{"formula": "Cd2ClF3", "space_group": "Cmcm", "property": "effective masses", "method": {"name": "r²SCAN without spin–orbit coupling or phonons, as the bare bands' conductivity masses, averaged over each edge's carriers at 300 K", "program": "The DFT code and BoltzTraP2 26.3.1", "known_error": "In our tests against HSE06 with spin–orbit coupling, r²SCAN's mean masses were 8% off for the electrons of 12 semiconductors and 13% off for the holes of nine, which were mostly too light."}, "notes": ["A carrier's mass is the harmonic mean over directions.", "The distance to the next band is the least at one k-point, among the states within 0.1 eV of the edge.", "Coordinates of k are in the reciprocal axes of the conventional cell.", "The remaining notes are on the crystal's structure and ground state.", "The gap of a halide in r²SCAN is typically 25 to 35% too narrow, by our tests."], "values": {"electron_mass_mₑ": 0.4, "electron_masses_by_direction_mₑ": {"along b": 0.36, "along c": 0.38, "along a": 0.47}, "electron_density_of_states_mass_mₑ": 0.4, "effective_density_of_conduction_states_at_300_K_per_cm3": 6.3e+18, "conduction_bottom_at": "Γ", "distance_to_the_next_conduction_band_eV": 2.94, "hole_mass_mₑ": 2.5, "hole_masses_by_direction_mₑ": {"along c": 1.7, "along a": 2.5, "along b": 5.0}, "hole_density_of_states_mass_mₑ": 4.3, "effective_density_of_valence_states_at_300_K_per_cm3": 2.3e+20, "valence_top_at": "zone-boundary point k = (0.5, 0.5, 0)", "distance_to_the_next_valence_band_eV": 0.0}, "structure": {"cell": {"a": 7.176, "b": 8.204, "c": 7.032}, "sites": [["Cd", "4a", 0, 0, 0], ["Cd", "4c", 0, 0.4487, 0.25], ["Cl", "4c", 0, 0.7798, 0.25], ["F", "4c", 0, 0.1801, 0.25], ["F", "8e", 0.3113, 0, 0]], "relaxed_in": "r²SCAN", "starting_structure": "a calculated one, made by putting other elements into a structure from the Materials Project or the Crystallography Open Database and relaxing it with the learned potential PET-OMat"}, "ground_state": {"method": "r²SCAN", "program": "dft", "energy_above_hull_meV_per_atom": 56, "magnetic_order": "none"}, "run_times": {"this_property": ["r²SCAN single point with band energies, 2 runs (12 atoms, 60 k-points): 7 s (bands at 55 k-points) and 17 s (bands at 47 k-points) on 4 vCPUs.", "r²SCAN single point with band energies, 4 runs (12 atoms, 60 k-points): from 9 s (bands at 320 k-points) to 17 s (bands at 285 k-points) on 16 vCPUs, summing to 50 s.", "BoltzTraP2, band interpolation and Boltzmann transport (12 atoms, 5 bands, 606 irreducible k-points): 17 s on 4 vCPUs (Intel Xeon).", "Together these used 16 vCPU-minutes."]}}